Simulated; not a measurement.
{"formula": "PuOCl2", "space_group": "Immm", "property": "band gap", "method": {"name": "HSE06, without phonons or spin–orbit coupling", "program": "dft", "known_error": "We have no test on such magnets, and in our tests on four magnetic dioxides of actinides HSE06 missed the measured gap by 0.3 eV on average."}, "notes": ["The least direct gap is taken within one spin.", "Spin–orbit coupling, which is left out, splits a partly filled f shell, and may change this gap markedly.", "Coordinates of k are in the reciprocal axes of the conventional cell.", "The remaining notes are on the crystal's structure and ground state.", "A partly filled 5f shell has several states in r²SCAN, and a calculation can end in one that is up to 0.1 eV per atom above the lowest, with another gap and another ranking of the magnetic orders.", "r²SCAN puts the filled 5f levels of plutonium too high and the empty ones too low, so the real gap may be much wider than r²SCAN's, as it was by 1.5 to 2 eV in our tests of three dioxides.", "r²SCAN+rVV10 can choose the wrong magnetic order, or give one to a crystal that really has none."], "caution": "The crystal's structure or ground state is in some doubt; see the notes after the results.", "structure": {"cell": {"a": 4.107, "b": 4.252, "c": 10.754}, "sites": [["Pu", "2a", 0, 0, 0], ["O", "2b", 0, 0.5, 0.5], ["Cl", "4j", 0.5, 0, 0.3419]], "relaxed_in": "r²SCAN+rVV10", "starting_structure": "a calculated one from the Alexandria database"}, "values": {"band_gap_eV": 2.09, "gap_type": "indirect", "valence_top_at": "zone-boundary point k = (0, 0, 1)", "conduction_bottom_at": "zone-boundary point k = (0.5, 0.5, 0)", "least_direct_gap_eV": 3.03, "least_direct_gap_at": "zone-boundary point k = (0.5, 0.5, 0)", "band_gap_with_spin_orbit_eV": null}, "ground_state": {"method": "r²SCAN+rVV10", "program": "dft", "energy_above_hull_meV_per_atom": 93, "band_gap_eV": 0.62, "band_gap_with_spin_orbit_eV": 0.59, "magnetic_order": "ferromagnetic", "kind_of_order_is_decided_in_this_method": false}, "notes_on_the_results": {"notes": ["Both edges belong to the majority spin.", "HSE06 with spin–orbit coupling isn't set up here for magnets. The change that the coupling makes in r²SCAN+rVV10 would leave a gap of 2.07 eV, but what it does to this partly filled shell there needn't hold in HSE06.", "The remaining notes are on the crystal's structure and ground state.", "The crystal's relaxation moved far from the starting structure.", "The ground state's moments on plutonium are the spins alone, without the orbital moments that spin–orbit coupling brings. The real moments on plutonium, and their order, may be quite different, or they may vanish.", "The magnetic order is undecided, since the lowest states are too close to rank with confidence.", "The gap depends on the order: in r²SCAN+rVV10 and on the same k-points, another state, with opposed spins and no net moment, has a gap that is 0.08 eV wider."]}, "run_times": {"this_property": ["HSE06 single point with band energies, 2 runs (4 atoms, 75 k-points, bands at 7 k-points, spin-polarised): 50 to 80 s each on 16 vCPUs (AMD EPYC).", "PBEsol+U single point, 2 runs (4 atoms, 32 k-points, spin-polarised): 5 s each on 4 vCPUs (Intel Xeon).", "PBEsol+U search for the lowest filling of the orbitals (4 atoms, 32 k-points, spin-polarised, light settings): 14 s on 4 vCPUs (Intel Xeon).", "Together these used 36 vCPU-minutes."]}}